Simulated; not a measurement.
{"formula": "MgTiO3", "space_group": "R-3", "property": "the gap in a hybrid that is tuned to an exact condition in this crystal", "method": {"name": "an optimally tuned hybrid, starting from the crystal as relaxed in r²SCAN", "program": "Our DFT code; Quantum ESPRESSO 7.5 and the patched development version 8.0dev_s227 for the tuning; Wannier90 4.0.3", "run_in": "an optimally tuned hybrid", "in_general": "It is a PBE-based variant of Wing et al.'s hybrid (arXiv:2012.03278). Exact exchange has a share 1/ε∞ at long range. At short range it is tuned until removing an electron from a valence Wannier function costs its level's depth. Elements beyond Ni bring spin–orbit coupling. On 16 simple solids' measured cells, ours missed measured gaps by 0.13 eV on average, 0.4 at worst, allowing for omitted zero-point motion. Quantum ESPRESSO gives the energies, Wannier90 the function, pydefect the images' term and our DFT code the bands. Our own scripts find the share and the function's level and spread, and take spin–orbit coupling and off-mesh edges from a simpler hybrid.", "caveats": ["With r²SCAN's permittivity in place of a hybrid's, this version's gaps lay 0.1 eV under the published method's on average in 16 solids, and 0.3 eV under at most."]}, "notes": ["The crystal as relaxed in r²SCAN was calculated, with no atom moved, in a hybrid based on PBE whose share of exact exchange changes smoothly with the distance between electrons, from one value to another, and is half-way at 1.3 Å. That distance, set by a range parameter of 0.2 per bohr, is held fixed. Quantum ESPRESSO and Wannier90 tuned the share, and our DFT code gave the bands.", "The share at short range was tuned on a Wannier function of the topmost isolated valence bands (9 per formula unit), the one whose mean level was highest in a first trial. Its centre is at O, and its spread is 1.00 Å²."], "structure": {"cell": {"a": 5.054, "c": 13.879}, "sites": [["Mg", "6c", 0, 0, 0.1454], ["Ti", "6c", 0, 0, 0.356], ["O", "18f", 0.0177, 0.3717, 0.92]], "relaxed_in": "r²SCAN", "starting_structure": "a measured one from the Crystallography Open Database"}, "values": {"band_gap_by_the_optimally_tuned_hybrid_in_eV": 5.98, "excess_of_the_least_direct_gap_over_the_band_gap_by_the_optimally_tuned_hybrid_in_eV": 0.02, "tuned_share_of_exact_exchange_at_short_range_in_%": 25.3, "spread_of_the_Wannier_function_that_it's_tuned_on_in_Å²": 1.0}, "notes_on_the_results": {"notes": ["At long range the share is 22.8%, the inverse of the electronic permittivity, which by perturbation theory in r²SCAN is 4.38, the mean of the principal values 3.64, 4.75 and 4.75.", "In exact theory, taking an electron out of the highest filled level costs just that level's depth. A solid's bands are too spread out to show whether a hybrid obeys this, so it is asked of the function. In a cell of 60 atoms, with 0.56 eV added for the hole's periodic images, taking the electron out cost 0.01 eV more than the depth at a share of 25%, and 0.15 eV less than the depth at a share of 29%. A straight line through those gives the tuned share, 25.3%. An error of a tenth in the images' term would move that by 1.3 points.", "Band gap in the tuned hybrid, without spin–orbit coupling: 5.98 eV, indirect, from Γ to a point near k = (0.17, 0.33, 0.46). The least direct gap is 6.00 eV, at a point near k = (0.02, 0.43, 0.33). Here k is in the reciprocal axes of the conventional cell."]}, "run_times": {"this_calculation": ["Our DFT code, r²SCAN DFPT permittivity and Born charges with their ground state (10 atoms, 98 k-points): 93 s on 16 vCPUs (Intel Xeon).", "pydefect, image-charge correction: 2 s on 4 vCPUs (AMD EPYC).", "Our DFT code, PBE-based global hybrid single point with band energies (10 atoms, 4×4×4 k-mesh, bands at 4 k-points): 52 s on 16 vCPUs (Intel Xeon).", "Our DFT code, range-separated hybrid single point (10 atoms, 4×4×4 k-mesh): 17 s on 16 vCPUs (Intel Xeon)."]}}